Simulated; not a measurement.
{"formula": "TaNb4Ni4P4", "space_group": "I4/m", "property": "orbital make-up of the electronic states", "method": {"name": "r²SCAN, with Löwdin's projections of the states", "program": "our DFT code", "known_error": "In our tests on 61 crystals, our DFT code and VASP agreed within 0.05 eV on a centre and 1 point on a share nine times in ten, but another choice of orbitals often changes a share by 10 to 60% of itself, and typically moves a centre by 0.1 eV, or by 0.3 for an early metal's d and 0.7 for a metal's p."}, "notes": ["Our DFT code projects the states on free atoms' orbitals, made orthogonal by Löwdin's method, and our own script averages over energy, so counts and shares are approximate.", "A shell's centre is the mean energy of the middle 80% of its filled states, over all its element's atoms, and its marks are the means around their 10% and 90% points. Its count includes its share of the bonds, so a formally empty shell has one too.", "Energies are from the Fermi level, and states are counted down to −12 eV, or −17 for Ta 5d, Nb 4d and P 3p. A shell may have gaps between its marks, so its centre is a mean and needn't be a level. Weight in a distant band can pull a mark far out, and the centre too.", "Densities of states are of both spins, and are converged to about 5%, except beside narrow peaks and in dips. Those at the Fermi level are averaged over about 0.1 eV, so beside a steep edge they take in its tail.", "The rest of the states lies in shells that aren't named, such as most elements' outer s, or in no orbital, as between the atoms. Most metals' empty p shells aren't projected on, so their neighbours' counts and shares take in part of that weight.", "These states are calculated without spin–orbit coupling, which would split Ta 5d."], "structure": {"cell": {"a": 9.921, "c": 3.51}, "sites": [["Ta", "2a", 0, 0, 0], ["Nb", "8h", 0.3057, 0.3688, 0], ["Ni", "8h", 0.1098, 0.5843, 0], ["P", "8h", 0.0548, 0.2605, 0]], "relaxed_in": "r²SCAN", "starting_structure": "a calculated one, made by putting other elements into a structure from the Materials Project or the Crystallography Open Database and relaxing it with the learned potential PET-OMat"}, "values": {"filled_shells": {"Ta 5d": {"electrons_per_atom": 4.0, "centre_eV": -2.91, "lower_mark_eV": -6.9, "upper_mark_eV": -1.0}, "Nb 4d": {"electrons_per_atom": 4.4, "centre_eV": -3.18, "lower_mark_eV": -7.6, "upper_mark_eV": -0.7}, "Ni 3d": {"electrons_per_atom": 8.8, "centre_eV": -2.4, "lower_mark_eV": -4.5, "upper_mark_eV": -0.8}, "P 3p": {"electrons_per_atom": 3.6, "centre_eV": -5.59, "lower_mark_eV": -7.4, "upper_mark_eV": -2.7}}, "states_at_the_fermi_level_per_eV_per_atom": 0.4, "mean_states_per_eV_per_atom_in_ranges_from_the_fermi_level": {"−1.5 to 0 eV": 0.75, "−0.3 to 0 eV": 0.47, "0 to 0.3 eV": 0.39, "0 to 1.5 eV": 0.44}, "shares_at_the_fermi_level_percent": {"Nb 4d": 46, "Ni 3d": 34, "P 3p": 7, "Ta 5d": 7, "the rest": 6}, "states_at_the_fermi_level_per_eV_per_atom_of_its_element": {"Ta 5d": 0.35, "Nb 4d": 0.61, "Ni 3d": 0.45, "P 3p": 0.094}}, "ground_state": {"method": "r²SCAN", "program": "our DFT code", "energy_above_hull_meV_per_atom": 0, "magnetic_order": "none"}, "notes_on_the_results": {"notes": ["Within 1.5 eV of the Fermi level the density of states, per eV and atom and averaged over about 0.1 eV, is highest (1.23) at −1.30 eV. Within 1.5 eV of the Fermi level it is lowest (0.34) at +0.40 eV."]}, "run_times": {"this_property": ["Our DFT code, r²SCAN single point with density of states (13 atoms, 11×11×11 k-mesh, 20×20×20 k-mesh for the density of states): 2.0 min on 16 vCPUs (AMD EPYC)."]}}